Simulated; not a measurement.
{"formula": "RbNdSe2", "space_group": "R-3m", "property": "Seebeck coefficient against doping and temperature", "of": {"carriers": "electrons"}, "method": {"name": "Boltzmann equation at a constant relaxation time, on HSE06's bands without spin–orbit coupling, as our own script fitted them to its levels and r²SCAN's", "program": "Our DFT code and BoltzTraP2 26.3.1", "known_error": "In our only tests with gaps over 1 eV in r²SCAN, on three oxides and TiCoSb, whose gaps reach 2.2 eV, it fell short of all 14 measured coefficients, typically by a third. Those tests were with spin–orbit coupling."}, "notes": ["BoltzTraP2 interpolated the bands from 299 k-points that symmetry leaves distinct, and misses further points near the edges by about 2 meV.", "Each mass is that of one parabolic band with as many electrons and the same conductivity or Seebeck coefficient.", "The values without an axis are for grains of all orientations side by side.", "While one sign of carrier conducts, the coefficient depends on how the relaxation time changes with energy, and not on its length. The second set of values has scattering in proportion to the density of states, which in doped crystals missed measurements by more, nearly always falling short, and sometimes had the wrong sign.", "The highest power factor is sought among the dopings of 10¹⁷ to 10²¹ per cm³ that give the coefficient the carriers' own sign, and leave the Fermi level within 0.5 eV of the gap.", "Doping only moves the Fermi level in the static crystal's bands, which is crude at 10²¹ per cm³. Phonon drag and polarons are left out, and whether the crystal can be so doped or so heated isn't calculated.", "The remaining notes are on the crystal's structure and ground state.", "Nd is calculated as trivalent, with its 4f electrons held in the core, so their moment and levels are left out. Its PAW file is pslibrary's, regenerated with an added f projector that was set by agreement with VASP.", "The gap in r²SCAN+rVV10 is usually too narrow, but the 4f levels that are left out, above all Pr's and Tb's, can really lie inside a wide gap, and make the real one narrower still."], "caution": "Some of these results are doubtful; see the notes after them.", "values": {"net_doping_per_cm3": [1e+18, 1e+19, 1e+20, 1e+21], "seebeck_coefficient_microvolt_per_K": {"300 K": [-527, -330, -149, -41], "600 K": [-618, -421, -229, -80], "900 K": [-674, -476, -281, -114]}, "seebeck_coefficient_with_scattering_by_density_of_states_microvolt_per_K": {"300 K": [-475, -280, -110, -18], "600 K": [-566, -369, -180, -41], "900 K": [-618, -420, -227, -67]}, "seebeck_coefficient_by_axis_microvolt_per_K": {"a": {"300 K": [-528, -331, -150, -43], "600 K": [-621, -423, -232, -85], "900 K": [-678, -480, -286, -121]}, "c": {"300 K": [-524, -328, -146, -34], "600 K": [-611, -413, -221, -63], "900 K": [-658, -460, -264, -86]}}, "conductivity_over_relaxation_time_1e18_per_ohm_m_s": {"300 K": [0.055, 0.54, 5.4, 47], "600 K": [0.052, 0.52, 5.1, 46], "900 K": [0.05, 0.49, 4.9, 44]}, "conductivity_over_relaxation_time_by_axis_1e18_per_ohm_m_s": {"a": {"300 K": [0.062, 0.62, 6.1, 56], "600 K": [0.06, 0.6, 5.9, 55], "900 K": [0.058, 0.58, 5.7, 54]}, "c": {"300 K": [0.04, 0.4, 3.9, 30], "600 K": [0.037, 0.37, 3.6, 28], "900 K": [0.033, 0.33, 3.2, 25]}}, "fermi_level_above_the_conduction_band_bottom_eV": {"300 K": [-0.09, -0.03, 0.05, 0.26], "600 K": [-0.24, -0.12, 0.01, 0.25], "900 K": [-0.42, -0.23, -0.05, 0.23]}, "conductivity_mass_in_electron_masses": {"300 K": [0.52, 0.52, 0.53, 0.6], "600 K": [0.54, 0.54, 0.55, 0.61], "900 K": [0.57, 0.57, 0.58, 0.64]}, "seebeck_mass_in_electron_masses": {"300 K": [1.3, 1.3, 1.3, 1.4], "600 K": [1.3, 1.3, 1.3, 1.4], "900 K": [1.3, 1.3, 1.4, 1.4]}, "highest_power_factor_over_relaxation_time_1e10_W_per_m_K2_s": {"300 K": 12, "600 K": 33, "900 K": 59}, "doping_at_that_power_factor_per_cm3": {"300 K": 1e+20, "600 K": 4e+20, "900 K": 7e+20}, "seebeck_coefficient_at_that_power_factor_microvolt_per_K": {"300 K": -129, "600 K": -134, "900 K": -137}, "gap_of_these_bands_eV": 2.65}, "structure": {"cell": {"a": 4.335, "c": 23.738}, "sites": [["Rb", "3a", 0, 0, 0], ["Nd", "3b", 0, 0, 0.5], ["Se", "6c", 0, 0, 0.2346]], "relaxed_in": "r²SCAN+rVV10", "starting_structure": "a measured one from the Crystallography Open Database"}, "ground_state": {"method": "r²SCAN+rVV10", "program": "our DFT code", "energy_above_hull_meV_per_atom": 0, "magnetic_order_without_4f_moments": "none"}, "notes_on_the_results": {"notes": ["The bands are r²SCAN's, corrected by a fit to HSE06's own levels at 56 k-points. Near the edges the fit misses a point that is left out of it by about 1 meV, on average.", "The bands have a gap of 2.65 eV, against a gap of 2.21 eV in r²SCAN. The 4f electrons of Nd are held in the core. That leaves out their moments, which would scatter the carriers, and their levels, which may lie in the gap and trap them.", "Within 0.3 eV of their bottom, the conduction bands have minima at the zone-boundary point k = (0, 0.5, 1) (3 valleys). Here k is in the reciprocal axes of the conventional cell. Valleys with a barrier of under 15 meV between them count as one.", "These bands leave out spin–orbit coupling, which our DFT code can't give with the PAW files that we made to hold 4f in the core. It would change the coefficient wherever it splits or moves a band's edge. In VASP's r²SCAN, the bands have a gap of 2.07 eV with it, and a gap of 2.22 eV without."]}, "run_times": {"this_property": ["Our DFT code, r²SCAN single point, 2 runs (4 atoms): 5 s (81 k-points) and 9 s (338 k-points) on 4 vCPUs (AMD EPYC).", "Our DFT code, r²SCAN single point with band energies, 7 runs (4 atoms, 81 k-points): from 5 s (bands at 8 k-points) to 13 s (bands at 132 k-points) on 4 vCPUs (AMD EPYC), summing to 59 s.", "Gaussian-process model of a hybrid's correction to the bands, 3 runs: 1 to 2 s each on 4 vCPUs (AMD EPYC), summing to 5 s.", "Our DFT code, HSE06 single point with band energies, 2 runs (4 atoms, 49 k-points, light settings): 73 s (bands at 20 k-points) and 1.8 min (bands at 28 k-points) on 16 vCPUs (AMD EPYC).", "BoltzTraP2, band interpolation and Boltzmann transport (4 atoms, 5 bands, 299 irreducible k-points): 6 s on 4 vCPUs (AMD EPYC).", "BoltzTraP2, band interpolation and search for valleys (4 atoms, 5 bands, 299 irreducible k-points): 4 s on 4 vCPUs (AMD EPYC).", "Together these used 54 vCPU-minutes."]}}